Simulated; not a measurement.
{"formula": "C35H24N2O14Rh2", "space_group": "P-1", "property": "spin–orbit splittings at the band edges", "method": {"name": "r²SCAN with spin–orbit coupling", "program": "dft", "known_error": "In our tests on 11 semiconductors with no atom heavier than tellurium, r²SCAN's split-off energies were typically 5% under the measured ones (in Carrier and Wei, arXiv:cond-mat/0403409), while its gaps are usually too narrow, and its spin splittings have had only one test against measurement (Sakano et al., arXiv:1205.3005)."}, "notes": ["The bands, and so the gap, were made self-consistent with spin–orbit coupling, with no atom moved.", "The crystal has an inversion, which with time reversal keeps every level twofold, so no band's spins are split.", "Coordinates of k are in the reciprocal axes of the conventional cell.", "The remaining notes are on the crystal's structure and ground state.", "In our tests on compounds of Rh, Ir, Pd, Pt or Au with oxygen or a halogen, the gap in r²SCAN+rVV10 was typically 30 to 50% narrower than HSE06's, which may itself be too wide."], "structure": {"cell": {"a": 9.446, "b": 10.085, "c": 10.994, "alpha": 69.97, "beta": 66.11, "gamma": 62.95}, "sites": [["N", "2i", 0.1487, 0.4863, 0.5072], ["H", "2i", -0.0082, 0.3981, 0.3339], ["H", "2i", -0.0059, 0.9043, 0.6265], ["H", "2i", 0.0503, 0.7083, 0.2607], ["H", "2i", 0.1812, 0.8464, 0.2991], ["H", "2i", 0.2126, 0.0881, 0.1493], ["H", "2i", 0.2643, 0.3739, 0.3464], ["H", "2i", 0.2471, 0.2196, 0.9098], ["H", "2i", 0.2566, 0.1941, 0.6899], ["H", "2i", 0.3642, 0.6741, 0.0872], ["H", "2i", 0.3902, 0.0749, 0.272], ["H", "2i", 0.3988, 0.8045, 0.8463], ["H", "2i", 0.4298, 0.9481, 0.6122], ["Rh", "2i", 0.3769, 0.4897, 0.5041], ["C", "1a", 0, 0, 0], ["C", "2i", 0.0033, 0.5566, 0.5922], ["C", "2i", 0.0478, 0.8937, 0.316], ["C", "2i", 0.0264, 0.1856, 0.704], ["C", "2i", 0.0492, 0.9687, 0.6415], ["C", "2i", 0.1314, 0.5721, 0.9904], ["C", "2i", 0.1455, 0.4297, 0.415], ["C", "2i", 0.1985, 0.1299, 0.678], ["C", "2i", 0.2214, 0.9111, 0.6172], ["C", "2i", 0.3054, 0.1398, 0.0984], ["C", "2i", 0.2958, 0.9932, 0.6338], ["C", "2i", 0.3242, 0.2135, 0.964], ["C", "2i", 0.3242, 0.7621, 0.5751], ["C", "2i", 0.4053, 0.1329, 0.1667], ["C", "2i", 0.4439, 0.2802, 0.8967], ["C", "2i", 0.4556, 0.7273, 0.0346], ["C", "2i", 0.4632, 0.3601, 0.7531], ["C", "2i", 0.4757, 0.8002, 0.8998], ["O", "2i", 0.0311, 0.8863, 0.9728], ["O", "2i", 0.0951, 0.5999, 0.8929], ["O", "2i", 0.1675, 0.5452, 0.0878], ["O", "2i", 0.2483, 0.6939, 0.5619], ["O", "2i", 0.3565, 0.3791, 0.7004], ["O", "2i", 0.4143, 0.5962, 0.3064], ["O", "2i", 0.4802, 0.7135, 0.5557]], "relaxed_in": "r²SCAN+rVV10", "starting_structure": "a measured one from the Crystallography Open Database"}, "values": {"r²SCAN_gap_without_the_coupling_eV": 1.65, "r²SCAN_gap_with_the_coupling_eV": 1.6, "valence_top_at": "zone-boundary point k = (0, 0, 0.5)", "conduction_bottom_at": "zone-boundary point k = (0, 0.5, 0.5)", "valence_spin_splitting_meV": 0, "valence_spin_splitting_coefficient_α_eV_Å": 0, "conduction_spin_splitting_meV": 0, "conduction_spin_splitting_coefficient_α_eV_Å": 0}, "ground_state": {"method": "r²SCAN+rVV10", "program": "dft", "energy_above_hull_meV_per_atom": 208, "magnetic_order": "none"}, "notes_on_the_results": {"notes": ["Without the coupling, the valence edge at the zone-boundary point k = (0, 0, 0.5) has three levels within 191 meV. With it, the second pair of levels there lies 172 meV lower than the first, and the third 243 meV lower. The closest fit to one threefold level has a split-off energy of 152 meV, with the reverse of the coupling's sign in p orbitals. That doesn't count as a value, since the fit misses one of the levels by 17 meV.", "Without the coupling, the conduction edge isn't a threefold level that lies clear of the other bands, so it gets no split-off energy."]}, "run_times": {"this_property": ["r²SCAN single point, 2 runs (77 atoms): 8 s (12 k-points) and 21 s (48 k-points) on 16 vCPUs (AMD EPYC).", "r²SCAN single point with band energies, 2 runs (77 atoms, 12 k-points): 13 s (bands at 14 k-points) and 33 s (bands at 69 k-points) on 16 vCPUs (AMD EPYC).", "r²SCAN+SOC single point with band energies (77 atoms, 12 k-points, with a search for the band edges over many further k-points): 44 s on 16 vCPUs (AMD EPYC).", "Together these used 32 vCPU-minutes."]}}